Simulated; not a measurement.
{"formula": "K2Ca(CO3)2", "space_group": "R-3m", "property": "the elastic constants, and the bulk, shear and Young's moduli", "method": {"name": "small strains, starting from the crystal as relaxed in vdW-DF2", "program": "VASP 6.6.1", "run_in": "vdW-DF2", "as_run": ["VASP strained the relaxed crystal, in vdW-DF2."], "by_quantity": ["bulk modulus: vdW-DF2, Hill's mean"], "in_general": "The cell is strained slightly along each independent direction, its atoms are relaxed, and the elastic constants are read from the stresses, in the ground state's own method and magnetic order. The moduli are Hill's means for a dense polycrystal at 0 K. They say how a perfect crystal gives at first, and nothing of when it yields or breaks. Our DFT code, VASP or ABINIT gives the forces and stresses, and our own scripts fit the constants to them. Outside our DFT code they also relax the atoms, and they correct VASP's stress for its cutoff."}, "notes": ["VASP strained the relaxed crystal, in vdW-DF2."], "caution": "Some of these results are doubtful; see the notes after them.", "values": {"bulk_modulus_in_GPa": 51, "shear_modulus_in_GPa": 23, "Young's_modulus_in_GPa": 60}, "structure": {"cell": {"a": 5.463, "c": 18.322}, "sites": [["K", "6c", 0, 0, 0.2083], ["Ca", "3a", 0, 0, 0], ["C", "6c", 0, 0, 0.412], ["O", "18h", 0.138, 0.862, 0.5874]], "relaxed_in": "vdW-DF2", "starting_structure": "a measured one from the Crystallography Open Database"}, "notes_on_the_results": {"notes": ["Elastic constants in GPa (atoms relaxed under strains of about 1%, x along a and y in the plane of a and b): C₁₁ = 122, C₁₂ = 39.8, C₁₃ = 30.1, C₃₃ = 53.5, C₄₄ = 13.7, C₁₄ = −6.2.", "A polycrystal, by Hill's mean: bulk modulus 50.8 GPa, shear modulus 23.2 GPa, Young's modulus 60.4 GPa, Poisson's ratio 0.30. The crystal is so anisotropic that the mean is only a rough guide, since Reuss's and Voigt's bounds put the shear modulus between 19.5 and 27.0 GPa."]}, "run_times": {"this_calculation": ["The learned potential PET-OMat, finite-difference Hessian to precondition DFT's relaxation, 5 runs (11 atoms): 12 to 13 s each on 4 vCPUs (AMD EPYC), summing to 61 s.", "VASP, vdW-DF2 relaxation in a fixed cell for the elastic constants, 5 runs (11 atoms, 128 k-points): from 91 s (2 steps) to 4.4 min (4 steps) on 16 vCPUs, summing to 15 min.", "Together these used 4.2 vCPU-hours."]}}